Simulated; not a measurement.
{"formula": "FeScIn2O6", "space_group": "R3", "property": "refractive index and optical absorption", "method": {"name": "r²SCAN+U by independent particles, moved to HSE06's gap, without excitons, local fields, phonons or spin–orbit coupling", "program": "dft", "known_error": "We have no test on magnets, and in our tests on 54 other crystals with direct gaps over 1.2 eV, it missed the refractive index measured below the gap by 3% on average."}, "notes": ["In a magnet one shift for all transitions is crude, and those within an ion's own shell, which colour many such crystals, are missing.", "Spin–orbit coupling, which is left out, may change the gap and this spectrum.", "The onsets share the error of HSE06's gap. In our tests on 44 magnetic insulators of 3d metals, HSE06 missed the measured gap, mostly an edge of absorption, by 0.7 eV on average, and was usually too wide.", "The remaining notes are on the crystal's structure and ground state.", "In our tests on oxides, the gap in r²SCAN with a U missed measured ones by 0.5 eV on average, and was about as often too wide as too narrow.", "r²SCAN+U can choose the wrong magnetic order, or give one to a crystal that really has none."], "caution": "Some of these results are doubtful; see the notes after them.", "values": {"refractive_index_at_long_wavelengths": 2.06, "electronic_permittivity": 4.26, "refractive_index_at_589_nm": 2.12, "refractive_index_at_589_nm_by_polarisation": {"across c": 2.14, "along c": 2.08}, "birefringence_at_long_wavelengths": 0.062, "birefringence_at_589_nm": 0.068, "abbe_number": 25, "onset_of_direct_absorption_at_1_per_μm_eV": 4.05, "onset_above_band_gap_eV": 0.15, "onset_of_direct_absorption_at_10_per_μm_eV": 4.6, "direct_absorption_at_589_nm_per_μm": 0, "efficiency_of_an_ideal_solar_cell_0.5_μm_thick_by_direct_absorption_percent": 0.0}, "structure": {"cell": {"a": 5.354, "c": 14.276}, "sites": [["Fe", "3a", 0, 0, 0], ["Sc", "3a", 0, 0, 0.4984], ["In", "3a", 0, 0, 0.2136], ["In", "3a", 0, 0, 0.7123], ["O", "9b", 0.0159, 0.3768, 0.2695], ["O", "9b", 0.0183, 0.7146, 0.1005]], "relaxed_in": "r²SCAN+U (U = 2.5 eV on Fe)", "starting_structure": "a calculated one from the Alexandria database"}, "ground_state": {"method": "r²SCAN+U", "program": "dft", "energy_above_hull_meV_per_atom": 55, "magnetic_order": "antiferromagnetic"}, "notes_on_the_results": {"notes": ["Every transition is moved up by 1.04 eV, which makes the least direct gap 4.02 eV, as in HSE06. The band gap in HSE06 is 3.90 eV, and without phonons nothing is absorbed between the two.", "The transition across r²SCAN+U's least direct gap is weak: its Kane energy 2|p|²/m is 0.03 eV, as a mean over polarisations (0.05 across c and 0.00 along c). The first transition at that point whose mean Kane energy is 1 eV or more lies 1.03 eV higher.", "The polarisations' onsets lie close together: their spread, from where one reaches 1 per μm to where all do, is 0.05 eV.", "Up to 11 eV, the mean ε₂, smoothed, has peaks of 3.1 at 4.9 eV, 3.9 at 5.6 eV, 4.6 at 7.5 eV and 4.1 at 9.6 eV.", "The order of its spins splits polarisations that the given structure makes alike, so the spread of the onsets is unsure, and the birefringence may owe something to that order."]}, "run_times": {"this_property": ["HSE06 single point with band energies (20 atoms, 32 k-points, bands at 4 k-points, spin-polarised): 1.7 min on 16 vCPUs (AMD EPYC).", "r²SCAN+U single point with independent-particle optics, 2 runs (20 atoms, 200 k-points, spin-polarised): 67 s (1 k-point for the optics, 50 empty bands) and 31 min (74 empty bands) on 16 vCPUs (AMD EPYC).", "Together these used 9.1 vCPU-hours."]}}